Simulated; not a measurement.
{"formula": "CaAu2Ga", "space_group": "Pnma", "property": "optical response and colour of a metal", "method": {"name": "r²SCAN", "program": "dft", "known_error": "In our tests on 21 metals, its reflectance near 633 nm missed the measured one by 4 percentage points in the median, but by 19 to 28 in copper, TiN and AuAl₂, and in an earlier test by 38 in VN."}, "notes": ["The spectrum is that of independent particles, without local fields or spin–orbit coupling. The free electrons' damping isn't calculated, but taken as 0.1 eV. The transitions between bands are smeared by 0.1 eV, and their lifetimes, which would smooth peaks and dips, are left out.", "A reflectance is a flat surface's at normal incidence, and the colour is that of its mirror reflection in daylight. They and ε are means over polarisations. The film is free-standing and has that mean ε, and the sunlight is AM1.5G. The sphere is far smaller than the wavelength, and a value for a range is a mean over photon energy.", "r²SCAN puts the filled d bands of Au too high, so any transitions from them begin too low, in a true metal by some tenths of an eV.", "The lowest plasmon is taken as the first energy at which ε₁ rises through zero with an ε₂ under 2, or under 5 if that zero is sharp. The strongest peak of energy loss can lie far higher. Over 8 eV ε₁ often grazes zero, so the plasmon can be many eV wide, and another zero could have counted. Its energy hasn't been tested against measurement."], "values": {"unscreened_plasma_energy_of_free_electrons_eV": 3.45, "least_unscreened_plasma_energy_over_polarisations_eV": 2.41, "polarisation_of_plasmon_and_onset": "along b", "lowest_plasmon_eV": 12.05, "interband_onset_eV": null, "reflectance_percent": {"450 nm": 60, "550 nm": 57, "633 nm": 57, "650 nm": 58}, "permittivity_at_633_nm": {"ε1": -2.6, "ε2": 19}, "interband_ε2": {"0.5 eV": 50, "0.75 eV": 46, "1 eV": 50, "1.25 eV": 27, "1.5 eV": 24, "2 eV": 19, "3 eV": 11, "5 eV": 5.9}, "plasmonic_quality_−ε1/ε2_at_633_nm": 0.13, "colour_CIELAB": {"L*": 80, "a*": 1, "b*": -2, "C*": 2}, "sunlight_absorbed_by_an_opaque_piece_percent": 39, "daylight_through_a_10_nm_film_percent": 24, "width_of_hyperbolic_range_eV": 0.0, "absorption_of_a_small_sphere_in_water_um2_per_um3": {"400 to 700 nm": 17, "700 to 1350 nm": 4.8}, "mean_interband_ε2_from_800_to_2500_nm": 39}, "structure": {"cell": {"a": 7.623, "b": 7.207, "c": 5.919}, "sites": [["Ca", "4c", 0.0245, 0.25, 0.1485], ["Au", "8d", 0.186, 0.0525, 0.5795], ["Ga", "4c", 0.3745, 0.25, 0.8586]], "relaxed_in": "r²SCAN", "starting_structure": "a calculated one from the Open Quantum Materials Database"}, "ground_state": {"method": "r²SCAN", "program": "dft", "energy_above_hull_meV_per_atom": 0, "magnetic_order": "none"}, "notes_on_the_results": {"notes": ["The free electrons' plasma energy is 3.45 eV (2.4 along a, 4.4 along b and 3.2 along c). The plasmon is given for light polarised along b, where the crystal conducts best. That polarisation's ε₁ first rises through zero at 0.78 eV, but with an ε₂ of 69 that is too damped to count as a plasmon. The lowest zero that is sharp, or has little loss, is the plasmon at 12.05 eV.", "For light polarised along b, the ε₂ of the transitions between bands is already over 1 at 0.3 eV, the lowest energy that is looked at, so no onset is given. A clear window, in which it stays under 1 just above the plasmon, is looked for only where the plasmon lies under 5 eV.", "At 633 nm, by axis, ε is 2.6 + 19i along a, −9.4 + 15i along b and −0.89 + 24i along c. Depending on the polarisation, it reflects 51% along a, 64% along b and 57% along c, a contrast of 14 points by the unrounded values.", "The absorption of a small sphere of it in water has no strong, clear peak between 0.5 and 5 eV, but rises to 74 μm² per μm³ by 5 eV. The sphere's plasmon needs ε₁ near −3.5 and a small ε₂.", "From 0.44 eV to 2.49 eV, ε₁ is negative for one polarisation and positive for another. But to count as hyperbolic it has to be larger in size than ε₂ in both, and no such range is 0.05 eV wide. Within that stretch it comes nearest at 0.57 eV, where ε is 13 + 37i along a, −20 + 71i along b and −20 + 56i along c."]}, "run_times": {"this_property": ["r²SCAN single point with independent-particle optics (16 atoms, 180 k-points, 90-point k-mesh for the optics, 237 bands, k·p interpolation between the k-points): 4.1 min on 4 vCPUs (Intel Xeon)."]}}